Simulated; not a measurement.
{"material": "amorphous Ni₅₀W₃₀B₂₀", "nominal_atomic_percent": {"B": 20.0, "Ni": 50.0, "W": 30.0}, "how_its_cells_were_made": "The learned potential PET-MAD-S 1.6 cooled 6 melts of about 100 atoms (starting temperature 4000 to 4500 K) at 110 to 120 K/ps, with its pressure corrected to DFT's, to 45% of their starting temperature, and then to 300 K in a few ps. VASP, in r²SCAN at one k-point, without spin, then relaxed each glass's atoms and volume at 0 K. So fast a quench leaves more disorder than a real glass has, and the composition may really crystallise or unmix.", "cell": "Number 6 of 6. One cell's values scatter about the glass's.", "atoms_in_the_cell": {"B": 20, "Ni": 50, "W": 30}, "structure": {"method": "A learned potential's quench, relaxed in r²SCAN by VASP.", "cubic_cell_side_angstrom": 10.393, "positions_angstrom": {"B": [[10.35, 2.03, 9.45], [0.62, 5.09, 5.27], [5.78, 2.15, 7.88], [5.99, 7.52, 1.17], [7.47, 8.36, 7.87], [9.43, 5.3, 4.44], [0.94, 10.3, 6.54], [3.73, 8.26, 6.15], [1.05, 2.47, 1.81], [6.82, 9.56, 6.67], [10.23, 2.04, 3.05], [2.4, 6.97, 8.85], [3.99, 10.36, 3.48], [2.36, 0.47, 7.53], [3.21, 3.36, 9.93], [9.54, 4.95, 1.49], [7.06, 5.59, 9.54], [9.81, 7.06, 10.28], [8.41, 2.89, 6.42], [4.01, 4.78, 6.83]], "Ni": [[2.87, 10.15, 5.32], [3.82, 2.7, 7.07], [5.4, 8.18, 7.36], [10.07, 3.21, 4.99], [6.81, 2.05, 10.02], [2.67, 1.78, 0.63], [4.9, 8.86, 2.24], [4.42, 1.79, 9.27], [2.9, 3.59, 2.05], [2.61, 4.65, 8.4], [1.07, 8.85, 2.86], [2.81, 8.72, 7.81], [4.21, 6.44, 8.3], [0.72, 6.34, 1.39], [2.9, 0.01, 9.5], [1.67, 3.95, 6.41], [8.85, 0.45, 10.38], [6.22, 0.26, 3.08], [8.96, 8.69, 9.38], [0.76, 5.96, 9.26], [2.93, 7.58, 1.64], [5.25, 6.56, 2.79], [7.12, 5.61, 4.13], [6.53, 7.56, 9.4], [9.99, 6.69, 5.95], [9.62, 1.31, 6.37], [5.43, 5.86, 0.4], [8.67, 1.55, 8.43], [1.73, 1.72, 6.04], [7.18, 4.25, 0.72], [3.0, 5.66, 3.1], [4.44, 1.71, 2.37], [7.87, 10.1, 4.9], [9.14, 6.39, 2.86], [8.38, 4.07, 2.98], [2.92, 9.99, 1.7], [7.91, 6.74, 0.77], [4.89, 3.41, 0.77], [8.39, 4.91, 6.08], [9.47, 8.4, 4.17], [1.15, 8.5, 5.62], [0.98, 6.63, 3.97], [1.9, 2.25, 8.62], [0.56, 7.84, 7.91], [6.44, 5.89, 7.44], [7.03, 1.29, 6.6], [9.13, 4.97, 10.0], [9.53, 8.48, 1.43], [6.8, 2.27, 1.98], [5.02, 0.29, 0.55]], "W": [[3.06, 5.56, 0.33], [0.48, 10.39, 8.7], [2.28, 6.4, 6.41], [8.67, 0.29, 2.59], [9.24, 9.25, 6.81], [4.62, 0.18, 7.2], [4.22, 8.41, 10.08], [9.21, 2.65, 1.07], [7.4, 7.49, 5.71], [5.4, 4.11, 3.13], [4.81, 6.27, 5.31], [0.16, 0.24, 4.43], [0.68, 4.31, 2.98], [0.62, 0.39, 1.22], [6.07, 3.76, 6.04], [7.1, 9.37, 0.84], [7.64, 3.75, 8.39], [3.14, 7.97, 3.99], [2.2, 1.51, 3.43], [0.98, 3.86, 0.1], [7.26, 8.13, 3.1], [1.38, 8.4, 10.32], [8.79, 6.47, 8.08], [5.38, 9.18, 4.93], [10.16, 3.77, 7.85], [5.13, 4.16, 8.85], [4.91, 1.64, 4.86], [6.64, 10.3, 8.82], [7.73, 2.21, 4.32], [3.36, 3.75, 4.66]]}}, "density": {"method": "The volume that VASP's r²SCAN gave after the learned potential's quench.", "known_error": "Against 31 measured amorphous metals it was 3% high on average, and its root-mean-square error in a change was 9%.", "g_per_cm3": 12.8}, "resistivity": {"method": "Calculated by the Kubo–Greenwood formula, in r²SCAN without spin, by our plane-wave PAW DFT code, at 500 eV on a shifted 3×3×3 mesh. The formula's delta function is broadened to a half-width of 0.1 eV at 1/e of its height. The conductivity is averaged over the axes. The structure is VASP's relaxed one, with no thermal motion, so the temperature enters only by the Fermi function. Spin–orbit coupling, localisation beyond the cell, and a real sample's impurities, voids and surfaces are left out.", "known_error": "It narrowly missed our bar on 93 measured amorphous metals with under 40% of Mn, Fe and Co. It was about 10% low on average, and the root-mean-square error of the logarithm was 26% (32% among films), against 53% for one constant. By a split made afterwards, the 71 that are based on transition metals give 21% against 28%, with 83% of clearly different pairs in the right order, where our bar is 85%. All ten that measure over 300 µΩ cm came out at 0.4 to 0.7 of that. Only one of the 93 held nitrogen, and none was a boride or phosphide of an early transition metal.", "at_300_k_microohm_cm": 155.0, "at_other_broadenings_microohm_cm": {"0.05 eV": 156.0, "0.2 eV": 154.0, "0.4 eV": 148.0}, "notes_on_the_results": {"cautions": ["Among the checked alloys that were calculated at 100 to 200 µΩ cm, one constant did as well as this method (22%), so a small difference from another such alloy may not be real."]}}, "density_of_states": {"method": "Our sums over the same levels, in r²SCAN without spin, by our plane-wave PAW DFT code, each broadened by exp(−x²/s²) with s = 0.15 eV, and counting both spins.", "known_error": "It wasn't checked against measurements. A measured Sommerfeld coefficient is larger than the bare one, by the electrons' coupling to vibrations and spins.", "at_the_fermi_level_per_ev_and_atom": 0.66}, "run_times": ["r²SCAN ground state and Kubo–Greenwood sums in our DFT code (100 atoms): 169 s on 16 vCPUs (AMD EPYC)."]}